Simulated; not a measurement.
{"formula": "LaPtAs", "space_group": "I4_1md", "property": "relaxed structure and formation energy", "method": {"name": "r²SCAN", "program": "our DFT code", "known_error": "On compounds other than oxides and halides in our tests, it missed measured formation enthalpies by 0.06 eV per atom and volumes by 1.6% on average. Its competing phases and elements may have used any of our builds. Put on one zero, their energies agreed within 0.13 meV per atom in nine of ten, but about one magnetic run in fifty ended in another state."}, "notes": ["A learned potential took the relaxation's first steps, and DFT finished it. No distortion of lower symmetry was looked for, except any that an order of spins or orbitals brings, so the crystal may be unstable against one.", "The values with spin–orbit coupling rest on a further run, with no atom moved. All the others leave it out. In our tests on six compounds, our DFT code and VASP differed by 0.01 eV per atom on average in the coupling's effect on the formation energy.", "The hull is built from a list of measured and predicted phases of these elements, in the same method. Most of those were relaxed by a learned potential and then loosely by DFT, which in a few left the potential's cell as it was.", "In our tests the cohesive energies of 22 transition metals missed by 0.4 eV per atom on average, and a compound carries its elements' errors in proportion.", "The states at the Fermi level are averaged over about 0.1 eV.", "The formation energy is relative to double hcp La, fcc Pt and black As (not its usual form)."], "caution": "Some of these results are doubtful; see the notes after them.", "structure": {"cell": {"a": 4.242, "c": 15.16}, "sites": [["La", "4a", 0, 0, 0], ["Pt", "4a", 0, 0, 0.417], ["As", "4a", 0, 0, 0.5828]], "relaxed_in": "r²SCAN", "before_relaxation": {"source": "a calculated one from the Alexandria database", "space_group": "I4_1md", "cell": {"a": 4.25, "c": 15.27}, "sites": [["La", "4a", 0, 0, 0], ["Pt", "4a", 0, 0, 0.4175], ["As", "4a", 0, 0, 0.5827]]}}, "values": {"formation_energy_eV_per_atom": -1.446, "energy_above_hull_meV_per_atom": 26, "cohesive_energy_eV_per_atom": 5.61, "band_gap_eV": 0.0, "states_at_fermi_level_per_eV_per_atom": 0.41, "unenhanced_sommerfeld_coefficient_mJ_per_K2_per_mol_of_atoms": 0.98, "density_g_per_cm3": 9.95, "volume_Å3_per_atom": 22.74, "magnetic_order": "none", "formation_energy_with_spin_orbit_eV_per_atom": -1.429, "band_gap_with_spin_orbit_eV": 0.0, "states_at_fermi_level_with_spin_orbit_per_eV_per_atom": 0.41, "dimensions_of_bonding": 3, "is_polar": true, "nearest_neighbours_Å": {"Pt–As": 2.48, "La–As": 3.25}, "neighbours": {"La": "6 As (4 at 3.25 and 2 at 3.30 Å) and 6 Pt (4 at 3.25 and 2 at 3.30 Å) [LaAs₆ trigonal prism]", "Pt": "3 As (2 at 2.48 and 1 at 2.51 Å) and 6 La (4 at 3.25 and 2 at 3.30 Å) [PtAs₃ trigonal plane]", "As": "3 Pt (2 at 2.48 and 1 at 2.51 Å) and 6 La (4 at 3.25 and 2 at 3.30 Å)"}, "lowest_mixture_of_other_formulas": [{"formula": "La5Pt2As5", "space_group": "P-3m1", "share_of_atoms": 0.675, "formation_energy_eV_per_atom": -1.656, "structure_is_from": "our own calculations"}, {"formula": "La2Pt8As", "space_group": "Amm2", "share_of_atoms": 0.286, "formation_energy_eV_per_atom": -0.944, "structure_is_by_analogy": true}, {"formula": "PtAs2", "space_group": "Pa-3", "share_of_atoms": 0.039, "formation_energy_eV_per_atom": -0.592, "structure_is_from": "the Materials Project"}], "energy_above_that_mixture_meV_per_atom": -36}, "notes_on_the_results": {"notes": ["Through its 6 As, La shares faces with 2 La, edges with 6 La and 6 Pt, and corners with 12 La (La–As–La 135 to 136°) and 6 Pt. Through its 3 As, Pt shares edges with 6 La, and corners with 6 La and 6 Pt (Pt–As–Pt 118 to 121°).", "The crystal lies 26 meV per atom above another structure of this formula, one built by analogy with a form of SmPtAs, in space group P6_3/mmc. That structure has a formation energy of −1.473 eV per atom and 22.5 Å³ per atom, and is listed with 12 atoms in its primitive cell. On its own mesh of k-points, that structure's gap is zero in r²SCAN.", "No lower state came from starting with parallel or opposed spins."]}, "run_times": {"relaxation_and_ground_state": ["The learned potential PET-MAD, first guess at the structure, which DFT may not use (6 atoms): 10 s on 4 vCPUs (AMD EPYC).", "Our DFT code, r²SCAN single point, 8 runs (6 atoms): from 6 s (243 k-points, light settings) to 16 s (243 k-points, spin-polarised, light settings) on 4 vCPUs (Intel Xeon), summing to 86 s.", "Our DFT code, r²SCAN single point, 2 runs (spin-polarised, light settings): 9 s (12 atoms, 144 k-points) and 50 s (24 atoms, 72 k-points) on 16 vCPUs.", "Our DFT code, r²SCAN relaxation (6 atoms, 400 k-points, 5 steps): 22 s on 4 vCPUs (Intel Xeon).", "Our DFT code, r²SCAN single point with band energies (6 atoms, 400 k-points, bands at 172 k-points): 31 s on 4 vCPUs (Intel Xeon).", "Our DFT code, r²SCAN single point with density of states (6 atoms, 147 k-points, 1,176-point k-mesh for the density of states): 20 s on 4 vCPUs (Intel Xeon).", "Our DFT code, r²SCAN+SOC single point with density of states (6 atoms, 147 k-points, 1,176-point k-mesh for the density of states): 9 s on 16 vCPUs (AMD EPYC).", "Together these used 29 vCPU-minutes."]}}